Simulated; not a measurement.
{"formula": "ZnCr2Te4", "space_group": "Fd-3m", "property": "plasma frequency and Fermi velocity", "method": {"name": "r²SCAN+rVV10", "program": "The DFT code and BoltzTraP2 26.3.1", "known_error": "In our tests on 28 metals, its plasma frequencies missed the measured ones by 13% in the median and were mostly too high, most of all in the magnets Fe and FeSn, at 1.7 and 2.6 times the measured."}, "notes": ["BoltzTraP2 interpolated the bands from 145 irreducible k-points. The sums over the Fermi surface are at 300 K, without spin–orbit coupling. The plasma frequency is Drude's, unscreened. All electrons are taken to have one mean free path λ, which isn't calculated. Correlations that make electrons heavier are left out.", "These are the figures of the magnetic order that is given, and can change much with that order.", "The remaining notes are on the crystal's structure and ground state.", "r²SCAN+rVV10 can give a metal moments that are too large, or that the real one lacks, and can choose the wrong order."], "caution": "Some of these results are doubtful; see the notes after them.", "values": {"plasma_frequency_eV": 0.28, "rms_fermi_velocity_1e5_m_per_s": 2.24, "resistivity_times_mean_free_path_1e-16_ohm_m2": null, "spin_polarisation_of_current_percent": -48}, "structure": {"origin_choice": 2, "cell": {"a": 11.343}, "sites": [["Zn", "8a", 0.125, 0.125, 0.125], ["Cr", "16d", 0.5, 0.5, 0.5], ["Te", "32e", 0.2592, 0.2592, 0.2592]], "relaxed_in": "r²SCAN+rVV10", "starting_structure": "a calculated one, made by putting other elements into a structure from the Materials Project or the Crystallography Open Database and relaxing it with the learned potential PET-OMat"}, "ground_state": {"method": "r²SCAN+rVV10", "program": "dft", "energy_above_hull_meV_per_atom": 0, "magnetic_order": "ferromagnetic"}, "notes_on_the_results": {"notes": ["The resistivity times λ is 1700 × 10⁻¹⁶ Ω m² in all directions. A product of over 999 isn't given as a value, since it is only rough, and the k-mesh's noise can make it far too low.", "The mean plasma frequency is 0.14 eV for the majority spin and 0.24 eV for the minority spin, which add in squares. In these sums the two spins have 0.01 and 0.00 states per eV and atom. With one relaxation time, the current's spin polarisation is 48%, in favour of the minority spin.", "In this method it has few carriers, whose number rests on a slight overlap of the bands, so these figures are only rough.", "The remaining notes are on the crystal's structure and ground state.", "The ground state's bands, in r²SCAN+rVV10, touch or overlap only slightly, and that functional can close a real gap.", "Spin–orbit coupling takes the ground state's density of states at the Fermi level from 0.02 to 0.11 per eV per atom."]}, "run_times": {"this_property": ["r²SCAN+rVV10 single point with band energies, 7 runs (14 atoms, 6×6×6 k-mesh, spin-polarised): from 15 s (bands at 16 k-points) to 65 s (bands at 320 k-points) on 16 vCPUs (AMD EPYC), summing to 4.2 min.", "BoltzTraP2, band interpolation and Boltzmann transport, 4 runs (14 atoms, 11 bands): from 2 s (16 irreducible k-points) to 3 s (145 irreducible k-points) on 4 vCPUs (AMD EPYC), summing to 10 s.", "Together these used 68 vCPU-minutes."]}}